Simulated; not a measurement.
{"property": "capture of carriers at a defect's level", "host": "bixbyite In₂O₃", "formula": "In2O3", "space_group": "Ia-3", "defect": "Ga on a site of In next to N on a site of O", "symbol": "Ga_In–N_O", "level": "(0/-1)", "lies_on": "site 2 of In's 2 kinds (6 O at a mean 2.19 Å in the crystal)", "series": ["Capture at the levels of Ga_In–N_O in bixbyite In₂O₃", "Capture at the (0/-1) level of Ga_In in bixbyite In₂O₃, alone and with a neighbouring defect", "Capture at the (0/-1) level of N_O in bixbyite In₂O₃, alone and with a neighbouring defect"], "method": "Every value is calculated by DFT, and not measured, in our plane-wave PAW DFT code. Each is under its method's name: the screened hybrid HSE06; DD-r²SCAN, which is r²SCAN with a share of 1/ε∞ = 0.232 of unscreened exact exchange; the middle-range hybrid HISS; or plain r²SCAN, whose gap is too narrow. The cell has 160 sites, on r²SCAN's lattice, with one mean-value k-point and smooth cutoffs centred on 510 eV (HSE06 and HISS) and 540 eV (DD-r²SCAN and r²SCAN). Each charge's start came from a search of many sites, shapes and spins in r²SCAN and HSE06, on an earlier build. HSE06 relaxed those starts. To find two states that a downhill path joins, one charge's structure is then given the other charge and relaxed. Each method relaxed both states at those spins, and followed each along the line through the minima, with closed shells kept unpolarised. Lower electronic states were searched for at both minima's structures, and not at the other points. The points take a looser SCF tolerance than the default, which moved a test's energy by under 0.2 meV. Where the carrier leaves its orbital on the defect, the difference of the two curves is extended as a straight line. Levels have Kumagai and Oba's correction (Phys. Rev. B 89, 195205), and count from that method's own band edges. The ions beyond the cell are added, as a second vibration that a point charge displaces, to the relaxation energies, Huang–Rhys factors, light, barriers and cross-sections. Cross-sections follow Alkauskas, Yan and Van de Walle (Phys. Rev. B 90, 075202), on each method's anharmonic curves. All take HSE06's electron–phonon coupling with the bands within 26 meV of the edge, uncorrected for the cell's charge, and a point charge's Sommerfeld factor at HSE06's harmonic mean mass. That analysis is by our own code. There is no spin–orbit coupling, dispersion term, vibrational entropy or narrowing of the gap by vibrations.", "lab_check": {"result": "This kind missed most of the marks that were set before it was compared with measurements. Only its levels passed. The figures are HSE06's, mostly for Si, Ge and GaN, and no gate oxide or silicon nitride was checked.", "levels": "Passed in HSE06 and DD-r²SCAN, and missed in the other two. 55 of 57 were found, and missed by 0.13 eV on average (10% of the gap), and by up to 0.67. DD-r²SCAN's missed by 0.13, HISS's by 0.18 and r²SCAN's by 0.28. Differences within a host missed by 0.14 eV, which is 90% of their mean size, though those over 0.2 eV had the right sign in 93% of pairs. The only three in oxides (Ga₂O₃ and ZnO) were all about 0.4 eV too shallow (34 to 71% of their depth). HSE06's gaps of GaN and AlN are 8% too narrow, and the other hybrids' 5 to 16% too wide. Oxides' gaps may be further off.", "relaxation_energies": "Missed. 20 were too large by 0.17 eV on average (53% of the measured mean), as an offset and not a factor, and the other hybrids' were larger still. In GaN about 0.07 eV of that comes from how the measured ones are defined. Changes within a host were good to 28%, and those over 0.1 eV had the right sign in 96% of pairs. Ten phonon energies were 37% too low, largely as they leave out the ions beyond the cell.", "light": "Missed. All 16 energies were too low, by 0.45 eV on average (17%; DD-r²SCAN's missed by 12% and HISS's by 11%) and by up to 1.3 in ZnO, though changes over 0.2 eV within a host all had the right sign. Ten widths in GaN were within 11% on average, but their order was unreliable.", "cross_sections": "Missed badly. 30 of 44 got a value. The 16 that release under three times their relaxation energy were off by a median factor of 10, and by up to 10⁵. The other 14 were off by a median factor of about 6,000, and by up to 10¹⁰ or more, nearly all too low, as were all 7 at attractive centres.", "barriers": "Missed. The cross-sections' own had a value for only 11, which missed by 0.02 eV on average, or as much as their size. Of the 16 classical barriers on the curves, 8 were under 0.1 eV, and the rest were 0.12 to 2.3 eV. So a high barrier or a small cross-section here doesn't show that the real capture is slow."}, "known_error": "A random sample, of 69 levels of 25 defects, was repeated in HSE06 in a cell about twice as large, at one k-point. In gaps over 2 eV the levels moved by 0.3% of the gap on average, the relaxation energies by 1.5% of their mean and the barriers by 5% of theirs. In narrower gaps those were 1.3%, 7% and 27%, the last mostly in a few cases. Cross-sections typically moved under twofold, but at worst by over 10⁵ (in Ge). By the later, fuller set of those repeats, about one in nine distances between the minima, and one in seven Huang–Rhys factors, moved by 10% or more. Searching 26 crossings in all coordinates changed their barriers by about 20% of their mean, and lowered 5 by over 0.1 eV. In a small cell, VASP's HSE06 repeated 172 sums of the two relaxation energies to 0.3% of their mean in the wider gaps, and to 0.5% in the narrower. In one more it ended in another electronic state, and was 55% higher. A barrier that rests on an extended curve is rough. Searching 61 defects again, with three times the random moves, found a lower state at 7 of their 183 stable charges (4%).", "definitions": "Q is the mass-weighted distance along the straight line from the higher charge's minimum (x = 0) to the lower's (x = 1). A charge's relaxation energy is its energy at the other's structure above its own minimum. Its phonon energy is from the cell's curvature along Q about that minimum, and its Huang–Rhys factor counts the phonons in its relaxation. A barrier on the curves is the least classical energy at which the two states meet, with the carrier at its band's edge. Tunnelling or a crossing off the line can make a real activation energy far lower, and a repulsive centre's field adds to it. Marcus's is (released − λ)²/4λ, for the mean relaxation energy λ, where the two are within twofold. A capture is inverted if it releases more than the final charge's relaxation energy. Light's energies are vertical ones, between the level and that band's edge. They're given where they lie in the gap and both charges keep the carrier on the defect, and don't show that it glows. A width is at half height, for a Gaussian. It takes one vibration along the line for all those in the cell, and so is narrower than they would give wherever soft and stiff ones both take part. A cross-section is for direct capture by many phonons alone, into one final structure, and is the coefficient over √(3kT/m), with the density-of-states mass. It leaves out capture through excited or hydrogen-like states, other vibrations, Auger capture and light, so a real one can be far larger. The carrier is taken to be in its band, though many oxides trap holes by themselves. A host's atom between the sites, with an empty site beside it, has sometimes just swung aside by about 1 Å, with its bonds whole. A small v is a vacancy.", "notes_with_values_in_HSE06_unless_they_name_another_method": ["In this host HSE06 traps a hole with no defect, about 0.12 eV from its band's edge. So a defect binds one only by as much as its level is deeper than that.", "Some of these results are doubtful; see the notes after them."], "band_gap_eV": {"HSE06": 2.6, "DD-r²SCAN": 3.52, "HISS": 3.55, "r²SCAN": 1.67}, "level_above_valence_band_eV": {"HSE06": 2.09, "DD-r²SCAN": 2.71, "HISS": 2.71, "r²SCAN": 1.45}, "distance_between_the_minima_u½Å": {"HSE06": 2.64, "DD-r²SCAN": 2.75, "HISS": 2.94, "r²SCAN": 2.41}, "longest_move_of_an_atom_Å": {"HSE06": 0.19, "DD-r²SCAN": 0.2, "HISS": 0.22, "r²SCAN": 0.17}, "part_of_each_relaxation_energy_from_ions_beyond_the_cell_eV": 0.22, "states": [{"charge": 0, "net_spin_μB": 1, "structure_in_HSE06": "One N lies 0.30 Å from a 4-fold site of O, with 1 Ga at 2.01 Å, 3 In at 2.18 to 2.49 Å and 2 O at 2.69 to 2.74 Å. One Ga lies on a 6-fold site of In, with 5 O at 1.97 to 2.30 Å and 1 N at 2.01 Å. Those two atoms are 2.01 Å apart.", "relaxation_energy_eV": {"HSE06": 0.97, "DD-r²SCAN": 1.07, "HISS": 1.18, "r²SCAN": 0.8}, "phonon_energy_meV": {"HSE06": 30, "DD-r²SCAN": 30, "HISS": 30, "r²SCAN": 29}, "Huang_Rhys_factor": {"HSE06": 28.0, "DD-r²SCAN": 31.0, "HISS": 35.0, "r²SCAN": 23.0}}, {"charge": -1, "net_spin_μB": 0, "structure_in_HSE06": "One N lies on a 4-fold site of O, with 1 Ga at 1.97 Å and 3 In at 2.13 to 2.18 Å. One Ga lies on a 6-fold site of In, with 1 N at 1.97 Å and 5 O at 1.99 to 2.36 Å. Those two atoms are 1.97 Å apart.", "relaxation_energy_eV": {"HSE06": 1.1, "DD-r²SCAN": 1.19, "HISS": 1.31, "r²SCAN": 0.9}, "phonon_energy_meV": {"HSE06": 36, "DD-r²SCAN": 36, "HISS": 36, "r²SCAN": 35}, "Huang_Rhys_factor": {"HSE06": 28.0, "DD-r²SCAN": 30.0, "HISS": 33.0, "r²SCAN": 23.0}}], "electron_capture": {"reaction": "Ga_In–N_O(0) + e⁻ → Ga_In–N_O(-1)", "centre": "neutral", "energy_released_eV": {"HSE06": 0.52, "DD-r²SCAN": 0.81, "HISS": 0.84, "r²SCAN": 0.22}, "barrier_on_the_curves_eV": {"HSE06": 0.08, "DD-r²SCAN": 0.03, "HISS": 0.04}, "Marcus's_barrier_eV": {"HSE06": 0.07, "DD-r²SCAN": 0.02, "HISS": 0.03, "r²SCAN": 0.12}, "absorbed_light_that_frees_the_carrier_eV": {"HSE06": 1.48, "DD-r²SCAN": 1.87, "HISS": 2.02, "r²SCAN": 1.02}, "doubts_on_the_cross_section": "With the coupling at Ga_In–N_O(0) instead, HSE06 gives 9.7e-17 cm².", "direct_multiphonon_cross_section_at_300_K_cm²": {"HSE06": 2.8e-18, "DD-r²SCAN": 1.9e-17, "HISS": 1.3e-17, "r²SCAN": 2.9e-19}, "its_range_among_the_hybrids_in_decades": 0.8, "in_HSE06": {"coupling_eV_per_u½Å": 0.0028, "coupling_taken_at": "Ga_In–N_O(-1)", "Sommerfeld_factor_at_300_K": 1.0, "coefficient_at_300_K_cm³_per_s": 7e-11, "cross_section_cm²": {"150 K": 1.3e-18, "450 K": 4e-18}, "its_activation_energy_near_300_K_eV": 0.03}}, "hole_capture": {"reaction": "Ga_In–N_O(-1) + h⁺ → Ga_In–N_O(0)", "centre": "attractive", "energy_released_eV": {"HSE06": 2.09, "DD-r²SCAN": 2.71, "HISS": 2.71, "r²SCAN": 1.45}, "Marcus's_barrier_eV": {"HSE06": 0.27, "DD-r²SCAN": 0.56, "HISS": 0.43, "r²SCAN": 0.1}, "emitted_light_eV": {"HSE06": 1.12, "DD-r²SCAN": 1.65, "HISS": 1.53, "r²SCAN": 0.64}, "its_width_at_0_K_eV": {"HSE06": 0.44, "DD-r²SCAN": 0.46, "HISS": 0.48, "r²SCAN": 0.4}, "doubts_on_the_cross_section": "An attractive centre often captures much faster through its hydrogen-like states.", "direct_multiphonon_cross_section_at_300_K_cm²": {"HSE06": 2.8e-18, "DD-r²SCAN": 2.8e-22, "HISS": 9.5e-21, "r²SCAN": 1.2e-15}, "its_range_among_the_hybrids_in_decades": 4.0, "in_HSE06": {"coupling_eV_per_u½Å": 0.0087, "coupling_taken_at": "Ga_In–N_O(0)", "Sommerfeld_factor_at_300_K": 33.0, "coefficient_at_300_K_cm³_per_s": 1.5e-11, "cross_section_cm²": {"150 K": 1.1e-18, "450 K": 9.9e-18}, "its_activation_energy_near_300_K_eV": 0.07}}, "agreement_between_methods": {"the_level_lies": {"in the gap's upper half": "HSE06, DD-r²SCAN, HISS and r²SCAN"}, "the_lower_barrier_on_the_curves_is": {"the electron's": "HSE06, DD-r²SCAN, HISS and r²SCAN"}, "the_electron's_capture_is": {"not inverted": "HSE06, DD-r²SCAN, HISS and r²SCAN"}, "the_hole's_capture_is": {"inverted": "HSE06, DD-r²SCAN, HISS and r²SCAN"}, "range_of_λ_among_the_hybrids_as_percent_of_its_mean": 18}, "atoms_in_HSE06": {"orbital_that_takes_the_carrier": "By Löwdin's projections at x = 0.5 and one k-point, which can make like atoms differ, it has 63% on N1 (mostly p) and 8% on O4 (mostly p), and 1% on the half of the atoms that is furthest from the defect.", "bonds_and_near_distances_that_change_most_Å_from_0_to_-1": ["In3–N1 2.490 → 2.181", "O4–Ga1 2.246 → 2.356", "In2–N1 2.252 → 2.166", "In3–O6 2.177 → 2.259", "In4–O4 2.200 → 2.122", "In5–O4 2.177 → 2.101"], "columns": "atom | place at x = 0, in Å from the defect's middle | move to x = 1, in Å | moments at x = 0 and 1, in μB | Bader charges likewise", "nearest_atoms": ["N1 | -0.32 0.60 0.74 | -0.15 0.09 -0.05 | 0.74 0.00 | -1.19 -1.56", "Ga1 | 0.32 -0.60 -0.74 | -0.04 0.07 0.07 | 0.01 0.00 | 1.95 1.91", "O1 | 1.69 0.33 -1.81 | -0.01 0.01 0.02 | 0.00 0.00 | -1.32 -1.32", "O2 | 1.71 -1.53 0.31 | -0.01 0.02 0.01 | 0.01 0.00 | -1.32 -1.33", "O3 | -0.44 -1.82 -2.16 | -0.01 0.01 0.01 | 0.00 0.00 | -1.32 -1.32", "In1 | 0.58 2.29 1.77 | -0.04 -0.06 -0.03 | 0.01 0.00 | 1.92 1.89", "O4 | -0.99 0.84 -1.86 | -0.04 0.04 -0.17 | 0.07 0.00 | -1.29 -1.32", "In2 | -1.94 -0.58 1.76 | 0.04 0.05 0.00 | 0.02 0.00 | 1.93 1.90", "O5 | -0.99 -2.05 0.48 | 0.00 -0.01 0.02 | 0.00 0.00 | -1.32 -1.32", "In3 | -2.02 1.99 -0.44 | 0.10 -0.07 0.04 | 0.04 0.00 | 1.94 1.90", "O6 | -0.66 3.50 0.36 | 0.03 0.11 0.03 | 0.02 0.00 | -1.31 -1.32", "In4 | 0.55 1.60 -3.23 | -0.01 0.00 -0.03 | 0.00 0.00 | 1.97 1.97", "In5 | -1.95 -0.57 -3.21 | 0.01 0.00 -0.03 | 0.00 0.00 | 1.97 1.97"]}, "curves_in_HSE06": {"columns": "x | Q in u½Å | the cell's energy in eV above its own minimum, of Ga_In–N_O(0) | of Ga_In–N_O(-1). Brackets mark a point that the curve leaves out, as one charge's electrons are changing their state there or before it, and a dash one that wasn't obtained.", "points": ["-1.92 | -5.06 | 2.589 | –", "-1.40 | -3.69 | 1.395 | (3.446)", "-0.91 | -2.40 | 0.597 | (2.512)", "-0.44 | -1.15 | 0.138 | 1.629", "0.00 | 0.00 | 0.000 | 0.876", "0.25 | 0.66 | 0.046 | 0.517", "0.50 | 1.32 | 0.185 | 0.241", "0.75 | 1.98 | 0.418 | 0.063", "1.00 | 2.64 | 0.747 | 0.000", "1.38 | 3.64 | 1.426 | 0.163", "1.71 | 4.52 | 2.227 | 0.631", "2.03 | 5.36 | (3.197) | 1.437", "2.33 | 6.16 | – | 2.647"]}, "host_crystal": {"primitive_cell_Å": ["5.0785 5.0785 5.0785", "5.0785 -5.0785 -5.0785", "-5.0785 5.0785 -5.0785"], "supercell_matrix": [[-1, 1, 0], [-1, -1, -2], [-1, -2, -1]], "nearest_image_Å": 14.4, "means_over_directions_in_r²SCAN": {"optical_permittivity": 4.31, "static_permittivity": 10.5, "mean_longitudinal_optical_phonon_meV": 70}, "masses_of_one_band_and_valley_in_HSE06": {"electron": {"density_of_states": 0.22, "harmonic_mean": 0.22}, "hole": {"density_of_states": 5.0, "harmonic_mean": 4.4}}}, "notes_on_the_results": {"notes_with_values_in_HSE06_unless_they_name_another_method": ["This Ga_In–N_O(-1) lies 0.04 eV above the lowest that was found at that charge, which lies on site 1 of In's 2 kinds (6 O at a mean 2.18 Å in the crystal). The level between the two charges' lowest states, which needs a change of site, is at 2.05 eV from the valence band's edge."]}, "run_times": ["HSE06 relaxation and search for lower electronic states in our DFT code, 3 runs (160 atoms): 23 to 26 s each on one H100.", "HSE06 in our DFT code: both charges' relaxations, the points of both curves, and the searches for lower electronic states (160 atoms): 225 s on one H100.", "HSE06 relaxation of the perfect supercell, and band edges in the primitive cell, in our DFT code (160 atoms): 18 s on one H200.", "HSE06 electron–phonon couplings with the band edges in our DFT code (160 atoms): 236 s on one H100.", "DD-r²SCAN in our DFT code: both charges' relaxations, the points of both curves, and the searches for lower electronic states (160 atoms): 299 s on one H100.", "DD-r²SCAN relaxation of the perfect supercell, and band edges in the primitive cell, in our DFT code (160 atoms): 17 s on one H100.", "HISS in our DFT code: both charges' relaxations, the points of both curves, and the searches for lower electronic states (160 atoms): 307 s on one H100.", "HISS relaxation of the perfect supercell, and band edges in the primitive cell, in our DFT code (160 atoms): 38 s on one H200.", "r²SCAN in our DFT code: both charges' relaxations, the points of both curves, and the searches for lower electronic states (160 atoms): 1,148 s on 32 vCPUs (AMD EPYC 9755).", "r²SCAN relaxation of the perfect supercell, and band edges in the primitive cell, in our DFT code (160 atoms): 28 s on 32 vCPUs (AMD EPYC)."]}